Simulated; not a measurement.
{"material": "amorphous Al₂Zr₂O₇ on 3C-SiC", "family": "amorphous insulators on silicon, germanium and other cubic channels", "design": {"channel": "3C-SiC", "host": "Al", "guest": "Zr", "share": 0.5, "nitrogen": 0}, "what": "one periodic stack of amorphous Al₂Zr₂O₇ and 3C-SiC(001), with two interfaces", "formula": "Al16Zr16C60O76Si70", "method": "A stack is periodic, with two abrupt interfaces on 3C-SiC(001), and has no native oxide, interlayer, hydrogen or fixed charge. Both of the channel's faces end in Si. The insulator has just enough extra anions to take the electrons of the faces' cut bonds. The insulator was melted and quenched between the faces by the learned potential PET-MAD, with every mass set to 25 u, under restraints that keep the channel whole, its back bonds free of anions, the anions apart and the film unpolarised. Then r²SCAN relaxed it for up to about eight steps at one k-point, with the channel's inner planes held, and lined up the two sides by the potentials at their atoms. The insulator's edges are medians over 6 cells of the glass alone, which PET-MAD quenched and r²SCAN relaxed. They are from PBE0 with 1/ε∞ of exact exchange, in one snapshot of PET-MAD's zero-point and 300 K vibrations. The channel's edges are HSE06's at r²SCAN's lattice, with the valence edge raised as spin–orbit coupling raises r²SCAN's. The code is our DFT code, but for the channel's lattice and spin–orbit shift and the glass's ε∞, which are VASP's.", "check_against_measurements": {"summary": "This method failed its check, against internal photoemission from one group on 12 channels and photoemission from seven groups on silicon. Between channels, a change in the insulator's conduction edge over the channel's valence edge was 0.68 eV off (root mean square), where 0.5 was allowed and predicting no change gives 0.70. A change of insulator was 0.69 eV off for electrons, against 0.64, and 0.87 for holes, against 0.92. Without silica, both were about twice as far off as predicting no change. Against internal photoemission, the conduction edges of insulators other than silica lay 0.5 eV too low on silicon, on average, and 0.5 eV too high on germanium. Barriers for holes were 0.7 eV too high on average, and Al₂O₃'s and HfO₂'s on silicon 0.9 to 2.3 eV too high. Nine of the alloy channels weren't compared, SiGe among them. The channel's gap, which the barrier for electrons subtracts, is unchecked, as are the density, the permittivity and the bonds.", "properties": {}}, "caveats": ["The potential feels no long-range field, and it sets where the ions near the interface end up, and so the interface's dipole. Melting eight pairs again in r²SCAN moved their mean barriers by up to 0.7 eV, and the standard errors leave that out.", "A stack has a gap if r²SCAN gives it over 0.3 eV at its one k-point. The others are averaged in, and the mean is unsound if they are the majority.", "By our own rule, a cell is partly crystallised if its cations' strongest Bragg peak is over half a perfect crystal's. Glassy ones have 0.15 to 0.4 of it, and some lie between.", "The hybrid's gaps of these glasses can miss those of real films by about 2 eV either way. Silica's is 9.9 eV against a measured 8.9 (Afanas'ev and Stesmans, 2000)."], "this_stack": {"electron_barrier_ev": 2.633, "hole_barrier_ev": 1.479, "r2scan_gap_at_one_k_point_ev": 2.528}, "mean_of_all_stacks": {"electron_barrier_ev": 2.325, "hole_barrier_ev": 1.788, "percent_with_a_gap": 100.0}, "partly_crystallised": false, "strongest_bragg_peak_of_the_cations": 0.306, "mean_atom_of_the_channel_faces": {"bonds_to_insulator_anions": 2.05, "bonds_to_insulator_cations": 0.0, "bonds_along_the_face": 0.0, "share_with_under_four_bonds": 0.0}, "largest_force_left_ev_angstrom": 0.112, "quench_ps": 14.1, "structure_from_learned_potential": {"lattice_angstrom": [[8.708, 4.354, 0.0], [-4.354, 8.708, 0.0], [0.0, 0.0, 30.675]], "sites_fractional": [["Si", 0.9996, 0.9951, 0.4233], ["Si", 0.3027, 0.0946, 0.4423], ["Si", 0.1828, 0.3917, 0.4228], ["Si", 0.4616, 0.501, 0.4316], ["Si", 0.3721, 0.8158, 0.4277], ["Si", 0.7147, 0.8947, 0.4262], ["Si", 0.61, 0.21, 0.4243], ["Si", 0.8992, 0.2975, 0.4247], ["Si", 0.8291, 0.6067, 0.4256], ["Si", 0.1073, 0.6975, 0.4205], ["C", 0.2477, 0.2411, 0.3937], ["C", 0.3448, 0.9585, 0.39], ["C", 0.4452, 0.6571, 0.3944], ["C", 0.5473, 0.3602, 0.3926], ["C", 0.6502, 0.0481, 0.3924], ["C", 0.757, 0.7462, 0.3902], ["C", 0.8512, 0.4507, 0.3909], ["C", 0.9491, 0.148, 0.3902], ["C", 0.0517, 0.8484, 0.3881], ["C", 0.1467, 0.5455, 0.3875], ["Si", 0.1026, 0.1966, 0.3557], ["Si", 0.2024, 0.9036, 0.3541], ["Si", 0.3005, 0.6009, 0.3547], ["Si", 0.3971, 0.2978, 0.3569], ["Si", 0.497, 0.0004, 0.3561], ["Si", 0.5984, 0.6989, 0.3568], ["Si", 0.6967, 0.4045, 0.3558], ["Si", 0.7987, 0.0989, 0.3548], ["Si", 0.9016, 0.7995, 0.3534], ["Si", 0.9985, 0.4986, 0.3532], ["C", 0.15, 0.05, 0.3194], ["C", 0.45, 0.15, 0.3194], ["C", 0.35, 0.45, 0.3194], ["C", 0.65, 0.55, 0.3194], ["C", 0.55, 0.85, 0.3194], ["C", 0.85, 0.95, 0.3194], ["C", 0.75, 0.25, 0.3194], ["C", 0.05, 0.35, 0.3194], ["C", 0.95, 0.65, 0.3194], ["C", 0.25, 0.75, 0.3194], ["Si", 0.0, 0.0, 0.2839], ["Si", 0.3, 0.1, 0.2839], ["Si", 0.2, 0.4, 0.2839], ["Si", 0.5, 0.5, 0.2839], ["Si", 0.4, 0.8, 0.2839], ["Si", 0.7, 0.9, 0.2839], ["Si", 0.6, 0.2, 0.2839], ["Si", 0.9, 0.3, 0.2839], ["Si", 0.8, 0.6, 0.2839], ["Si", 0.1, 0.7, 0.2839], ["C", 0.25, 0.25, 0.2484], ["C", 0.35, 0.95, 0.2484], ["C", 0.45, 0.65, 0.2484], ["C", 0.55, 0.35, 0.2484], ["C", 0.65, 0.05, 0.2484], ["C", 0.75, 0.75, 0.2484], ["C", 0.85, 0.45, 0.2484], ["C", 0.95, 0.15, 0.2484], ["C", 0.05, 0.85, 0.2484], ["C", 0.15, 0.55, 0.2484], ["Si", 0.1, 0.2, 0.2129], ["Si", 0.2, 0.9, 0.2129], ["Si", 0.3, 0.6, 0.2129], ["Si", 0.4, 0.3, 0.2129], ["Si", 0.5, 1.0, 0.2129], ["Si", 0.6, 0.7, 0.2129], ["Si", 0.7, 0.4, 0.2129], ["Si", 0.8, 0.1, 0.2129], ["Si", 0.9, 0.8, 0.2129], ["Si", 1.0, 0.5, 0.2129], ["C", 0.15, 0.05, 0.1774], ["C", 0.45, 0.15, 0.1774], ["C", 0.35, 0.45, 0.1774], ["C", 0.65, 0.55, 0.1774], ["C", 0.55, 0.85, 0.1774], ["C", 0.85, 0.95, 0.1774], ["C", 0.75, 0.25, 0.1774], ["C", 0.05, 0.35, 0.1774], ["C", 0.95, 0.65, 0.1774], ["C", 0.25, 0.75, 0.1774], ["Si", 0.0, 0.0, 0.1419], ["Si", 0.3, 0.1, 0.1419], ["Si", 0.2, 0.4, 0.1419], ["Si", 0.5, 0.5, 0.1419], ["Si", 0.4, 0.8, 0.1419], ["Si", 0.7, 0.9, 0.1419], ["Si", 0.6, 0.2, 0.1419], ["Si", 0.9, 0.3, 0.1419], ["Si", 0.8, 0.6, 0.1419], ["Si", 0.1, 0.7, 0.1419], ["C", 0.25, 0.25, 0.1065], ["C", 0.35, 0.95, 0.1065], ["C", 0.45, 0.65, 0.1065], ["C", 0.55, 0.35, 0.1065], ["C", 0.65, 0.05, 0.1065], ["C", 0.75, 0.75, 0.1065], ["C", 0.85, 0.45, 0.1065], ["C", 0.95, 0.15, 0.1065], ["C", 0.05, 0.85, 0.1065], ["C", 0.15, 0.55, 0.1065], ["Si", 0.0998, 0.1992, 0.0713], ["Si", 0.1993, 0.9012, 0.0715], ["Si", 0.2978, 0.6031, 0.072], ["Si", 0.4009, 0.3019, 0.0704], ["Si", 0.5032, 0.0021, 0.0698], ["Si", 0.6003, 0.6997, 0.0721], ["Si", 0.698, 0.3973, 0.0705], ["Si", 0.7963, 0.0972, 0.0693], ["Si", 0.9011, 0.797, 0.0715], ["Si", 0.0007, 0.4978, 0.0716], ["C", 0.1495, 0.0501, 0.0353], ["C", 0.4536, 0.1539, 0.0316], ["C", 0.3465, 0.4554, 0.0366], ["C", 0.6489, 0.5492, 0.0363], ["C", 0.5519, 0.8478, 0.0361], ["C", 0.8501, 0.9437, 0.0352], ["C", 0.7429, 0.2472, 0.0312], ["C", 0.0491, 0.3477, 0.0356], ["C", 0.9514, 0.6454, 0.0361], ["C", 0.2485, 0.7526, 0.036], ["Si", 0.9995, 0.9963, 0.0011], ["Si", 0.2973, 0.1028, 0.0007], ["Si", 0.1982, 0.4018, 0.0017], ["Si", 0.4912, 0.5226, 0.0034], ["Si", 0.3976, 0.8082, 0.0024], ["Si", 0.7084, 0.8706, 0.0006], ["Si", 0.5889, 0.2234, 0.991], ["Si", 0.9015, 0.2938, 0.0006], ["Si", 0.8038, 0.5855, 0.0018], ["Si", 0.0996, 0.6992, 0.0016], ["O", 0.7592, 0.5848, 0.4721], ["Zr", 0.1651, 0.9519, 0.7842], ["Al", 0.3053, 0.677, 0.7993], ["O", 0.684, 0.9812, 0.7608], ["O", 0.8481, 0.6736, 0.8027], ["O", 0.3787, 0.9375, 0.4679], ["O", 0.4733, 0.9097, 0.6214], ["O", 0.0532, 0.9838, 0.5909], ["Zr", 0.8621, 0.9576, 0.6127], ["Zr", 0.8612, 0.0133, 0.7291], ["O", 0.9542, 0.1943, 0.7115], ["O", 0.7652, 0.5702, 0.7196], ["O", 0.5149, 0.5453, 0.4783], ["O", 0.7717, 0.7649, 0.6312], ["Zr", 0.6285, 0.9836, 0.8968], ["Zr", 0.2536, 0.9459, 0.618], ["O", 0.244, 0.2885, 0.7219], ["Zr", 0.7359, 0.1302, 0.536], ["O", 0.7501, 0.0037, 0.6691], ["O", 0.3798, 0.3092, 0.5704], ["O", 0.861, 0.9405, 0.4487], ["Al", 0.5665, 0.023, 0.6586], ["O", 0.6074, 0.5007, 0.8125], ["O", 0.7349, 0.9322, 0.5652], ["Al", 0.6139, 0.6774, 0.4987], ["O", 0.6029, 0.75, 0.7754], ["O", 0.7579, 0.726, 0.9761], ["O", 0.6184, 0.8302, 0.4638], ["O", 0.2802, 0.1771, 0.4942], ["O", 0.0503, 0.8476, 0.9766], ["Al", 0.9309, 0.3151, 0.5978], ["O", 0.2771, 0.4887, 0.7931], ["Zr", 0.111, 0.0995, 0.5307], ["O", 0.6922, 0.2893, 0.7153], ["O", 0.3133, 0.442, 0.4507], ["O", 0.5233, 0.3842, 0.974], ["O", 0.0193, 0.6528, 0.5754], ["Al", 0.6326, 0.5779, 0.7607], ["O", 0.131, 0.0323, 0.4544], ["O", 0.4534, 0.2659, 0.7881], ["O", 0.1501, 0.5503, 0.9768], ["O", 0.1777, 0.7863, 0.6444], ["Al", 0.0915, 0.6352, 0.6283], ["Al", 0.5817, 0.6201, 0.8595], ["O", 0.5978, 0.1962, 0.9368], ["Al", 0.4258, 0.9262, 0.523], ["O", 0.482, 0.0458, 0.7097], ["Al", 0.1333, 0.1673, 0.6983], ["Zr", 0.8697, 0.3841, 0.6927], ["O", 0.9795, 0.6504, 0.4523], ["O", 0.7798, 0.3929, 0.6305], ["O", 0.6454, 0.7878, 0.8678], ["O", 0.7552, 0.2516, 0.4516], ["Zr", 0.2436, 0.3265, 0.6191], ["O", 0.2487, 0.2535, 0.9764], ["Al", 0.537, 0.3558, 0.9117], ["Al", 0.8225, 0.6872, 0.6789], ["O", 0.529, 0.0679, 0.5312], ["Zr", 0.596, 0.7501, 0.5945], ["O", 0.6163, 0.3049, 0.5406], ["Al", 0.5109, 0.8763, 0.7422], ["Al", 0.1909, 0.4419, 0.7454], ["O", 0.4912, 0.7654, 0.5359], ["Zr", 0.9037, 0.5818, 0.5288], ["O", 0.8526, 0.4415, 0.976], ["O", 0.9645, 0.5854, 0.6666], ["O", 0.4252, 0.368, 0.6606], ["O", 0.5677, 0.1737, 0.6292], ["O", 0.9011, 0.8091, 0.7132], ["O", 0.0349, 0.3273, 0.6466], ["O", 0.5293, 0.5776, 0.6202], ["O", 0.4833, 0.1832, 0.4571], ["O", 0.0083, 0.4567, 0.7472], ["O", 0.0395, 0.3506, 0.4511], ["Zr", 0.7568, 0.8608, 0.8127], ["O", 0.4987, 0.7627, 0.6955], ["O", 0.8913, 0.3999, 0.5477], ["O", 0.4751, 0.0442, 0.8629], ["O", 0.4953, 0.494, 0.7313], ["O", 0.3539, 0.8448, 0.7743], ["O", 0.8347, 0.1591, 0.5933], ["O", 0.945, 0.9422, 0.7872], ["O", 0.6674, 0.9734, 0.9632], ["Zr", 0.4921, 0.2691, 0.7217], ["O", 0.228, 0.5996, 0.7187], ["O", 0.9223, 0.1089, 0.51], ["O", 0.2377, 0.7378, 0.4502], ["O", 0.1032, 0.2592, 0.5706], ["O", 0.7749, 0.017, 0.8575], ["O", 0.6113, 0.5097, 0.9024], ["O", 0.3491, 0.9538, 0.9763], ["O", 0.4448, 0.6637, 0.9766], ["O", 0.1246, 0.0057, 0.724], ["O", 0.9511, 0.1452, 0.9763], ["Al", 0.4334, 0.4337, 0.819], ["O", 0.2303, 0.1274, 0.6496], ["Zr", 0.395, 0.5918, 0.6799], ["Zr", 0.5794, 0.3582, 0.6074], ["Zr", 0.9832, 0.6625, 0.7578], ["O", 0.1323, 0.7373, 0.7983], ["O", 0.2734, 0.9596, 0.5519], ["O", 0.7193, 0.6514, 0.5475], ["O", 0.2306, 0.1023, 0.819], ["Al", 0.4461, 0.231, 0.5206], ["Al", 0.3892, 0.1691, 0.8345], ["O", 0.4204, 0.3235, 0.8679], ["O", 0.4068, 0.6253, 0.844], ["O", 0.2367, 0.5286, 0.6291]]}, "structure_after_r2scan": {"lattice_angstrom": [[8.708, 4.354, 0.0], [-4.354, 8.708, 0.0], [0.0, 0.0, 30.675]], "sites_fractional": [["Si", 0.9978, 0.9947, 0.4227], ["Si", 0.2911, 0.0862, 0.4404], ["Si", 0.1879, 0.393, 0.4224], ["Si", 0.4668, 0.501, 0.4316], ["Si", 0.3757, 0.8146, 0.4272], ["Si", 0.7148, 0.8949, 0.4265], ["Si", 0.6197, 0.2154, 0.426], ["Si", 0.9074, 0.2997, 0.4238], ["Si", 0.8307, 0.6066, 0.4267], ["Si", 0.1091, 0.6985, 0.4203], ["C", 0.25, 0.2402, 0.3936], ["C", 0.3442, 0.9576, 0.3899], ["C", 0.4477, 0.6572, 0.3944], ["C", 0.5508, 0.3603, 0.3927], ["C", 0.6502, 0.0499, 0.3934], ["C", 0.7574, 0.746, 0.3907], ["C", 0.854, 0.4523, 0.391], ["C", 0.9518, 0.1483, 0.3897], ["C", 0.0516, 0.8485, 0.3878], ["C", 0.149, 0.5465, 0.3874], ["Si", 0.1041, 0.1969, 0.3554], ["Si", 0.2016, 0.9029, 0.3538], ["Si", 0.302, 0.6012, 0.3548], ["Si", 0.3999, 0.2977, 0.3573], ["Si", 0.498, 0.0014, 0.3564], ["Si", 0.5999, 0.6989, 0.3568], ["Si", 0.6988, 0.4049, 0.3558], ["Si", 0.7991, 0.0993, 0.3551], ["Si", 0.9012, 0.7991, 0.3536], ["Si", 0.0001, 0.4999, 0.3533], ["C", 0.15, 0.05, 0.3194], ["C", 0.45, 0.15, 0.3194], ["C", 0.35, 0.45, 0.3194], ["C", 0.65, 0.55, 0.3194], ["C", 0.55, 0.85, 0.3194], ["C", 0.85, 0.95, 0.3194], ["C", 0.75, 0.25, 0.3194], ["C", 0.05, 0.35, 0.3194], ["C", 0.95, 0.65, 0.3194], ["C", 0.25, 0.75, 0.3194], ["Si", 0.0, 0.0, 0.2839], ["Si", 0.3, 0.1, 0.2839], ["Si", 0.2, 0.4, 0.2839], ["Si", 0.5, 0.5, 0.2839], ["Si", 0.4, 0.8, 0.2839], ["Si", 0.7, 0.9, 0.2839], ["Si", 0.6, 0.2, 0.2839], ["Si", 0.9, 0.3, 0.2839], ["Si", 0.8, 0.6, 0.2839], ["Si", 0.1, 0.7, 0.2839], ["C", 0.25, 0.25, 0.2484], ["C", 0.35, 0.95, 0.2484], ["C", 0.45, 0.65, 0.2484], ["C", 0.55, 0.35, 0.2484], ["C", 0.65, 0.05, 0.2484], ["C", 0.75, 0.75, 0.2484], ["C", 0.85, 0.45, 0.2484], ["C", 0.95, 0.15, 0.2484], ["C", 0.05, 0.85, 0.2484], ["C", 0.15, 0.55, 0.2484], ["Si", 0.1, 0.2, 0.2129], ["Si", 0.2, 0.9, 0.2129], ["Si", 0.3, 0.6, 0.2129], ["Si", 0.4, 0.3, 0.2129], ["Si", 0.5, 1.0, 0.2129], ["Si", 0.6, 0.7, 0.2129], ["Si", 0.7, 0.4, 0.2129], ["Si", 0.8, 0.1, 0.2129], ["Si", 0.9, 0.8, 0.2129], ["Si", 1.0, 0.5, 0.2129], ["C", 0.15, 0.05, 0.1774], ["C", 0.45, 0.15, 0.1774], ["C", 0.35, 0.45, 0.1774], ["C", 0.65, 0.55, 0.1774], ["C", 0.55, 0.85, 0.1774], ["C", 0.85, 0.95, 0.1774], ["C", 0.75, 0.25, 0.1774], ["C", 0.05, 0.35, 0.1774], ["C", 0.95, 0.65, 0.1774], ["C", 0.25, 0.75, 0.1774], ["Si", 0.0, 0.0, 0.1419], ["Si", 0.3, 0.1, 0.1419], ["Si", 0.2, 0.4, 0.1419], ["Si", 0.5, 0.5, 0.1419], ["Si", 0.4, 0.8, 0.1419], ["Si", 0.7, 0.9, 0.1419], ["Si", 0.6, 0.2, 0.1419], ["Si", 0.9, 0.3, 0.1419], ["Si", 0.8, 0.6, 0.1419], ["Si", 0.1, 0.7, 0.1419], ["C", 0.25, 0.25, 0.1065], ["C", 0.35, 0.95, 0.1065], ["C", 0.45, 0.65, 0.1065], ["C", 0.55, 0.35, 0.1065], ["C", 0.65, 0.05, 0.1065], ["C", 0.75, 0.75, 0.1065], ["C", 0.85, 0.45, 0.1065], ["C", 0.95, 0.15, 0.1065], ["C", 0.05, 0.85, 0.1065], ["C", 0.15, 0.55, 0.1065], ["Si", 0.0999, 0.1994, 0.071], ["Si", 0.1994, 0.9013, 0.0712], ["Si", 0.2981, 0.6028, 0.0717], ["Si", 0.4013, 0.3021, 0.07], ["Si", 0.5032, 0.0024, 0.0695], ["Si", 0.6001, 0.6998, 0.0719], ["Si", 0.6979, 0.3976, 0.0702], ["Si", 0.7964, 0.0976, 0.0692], ["Si", 0.901, 0.7973, 0.0713], ["Si", 0.0007, 0.4982, 0.0712], ["C", 0.1498, 0.0503, 0.0353], ["C", 0.4544, 0.1548, 0.0312], ["C", 0.3471, 0.4553, 0.0362], ["C", 0.6486, 0.5495, 0.0361], ["C", 0.5515, 0.8479, 0.0361], ["C", 0.8501, 0.9443, 0.0352], ["C", 0.7429, 0.2478, 0.0312], ["C", 0.0494, 0.3481, 0.0355], ["C", 0.951, 0.6459, 0.036], ["C", 0.2486, 0.7525, 0.0359], ["Si", 0.9995, 0.9965, 0.001], ["Si", 0.2977, 0.1035, 0.0006], ["Si", 0.1985, 0.4022, 0.0014], ["Si", 0.4914, 0.5224, 0.0029], ["Si", 0.3978, 0.8084, 0.0022], ["Si", 0.7075, 0.8726, 0.0009], ["Si", 0.5912, 0.2235, 0.9905], ["Si", 0.9014, 0.2946, 0.0006], ["Si", 0.8033, 0.587, 0.0017], ["Si", 0.0995, 0.6993, 0.0014], ["O", 0.7649, 0.5866, 0.4741], ["Zr", 0.1802, 0.9583, 0.7813], ["Al", 0.312, 0.681, 0.8025], ["O", 0.728, 0.0221, 0.7666], ["O", 0.8508, 0.6884, 0.8068], ["O", 0.3849, 0.9388, 0.467], ["O", 0.4978, 0.9329, 0.6206], ["O", 0.0733, 0.9934, 0.5963], ["Zr", 0.8792, 0.9547, 0.6112], ["Zr", 0.8859, 0.0218, 0.7289], ["O", 0.9643, 0.2117, 0.7188], ["O", 0.7798, 0.5826, 0.7193], ["O", 0.5196, 0.5467, 0.4783], ["O", 0.7754, 0.773, 0.6335], ["Zr", 0.6414, 0.9911, 0.8972], ["Zr", 0.276, 0.9537, 0.6196], ["O", 0.2518, 0.3012, 0.7208], ["Zr", 0.7479, 0.1248, 0.5345], ["O", 0.7742, 0.0128, 0.6685], ["O", 0.3955, 0.3019, 0.5699], ["O", 0.8604, 0.9438, 0.4489], ["Al", 0.5892, 0.0319, 0.6618], ["O", 0.6154, 0.5205, 0.8084], ["O", 0.7523, 0.9293, 0.5631], ["Al", 0.6179, 0.6772, 0.5001], ["O", 0.6251, 0.7745, 0.7674], ["O", 0.757, 0.7281, 0.9763], ["O", 0.6215, 0.83, 0.4648], ["O", 0.2907, 0.1704, 0.4919], ["O", 0.05, 0.8478, 0.9768], ["Al", 0.9414, 0.3142, 0.6006], ["O", 0.2895, 0.4985, 0.7919], ["Zr", 0.1257, 0.1013, 0.5318], ["O", 0.7015, 0.3136, 0.7174], ["O", 0.3182, 0.4425, 0.4501], ["O", 0.5251, 0.3867, 0.9723], ["O", 0.0125, 0.7079, 0.5763], ["Al", 0.6362, 0.5949, 0.756], ["O", 0.1299, 0.0281, 0.4541], ["O", 0.4665, 0.2788, 0.7845], ["O", 0.1499, 0.5507, 0.9769], ["O", 0.2202, 0.7769, 0.6426], ["Al", 0.0996, 0.6498, 0.6241], ["Al", 0.5963, 0.6281, 0.8583], ["O", 0.6056, 0.2008, 0.9358], ["Al", 0.4342, 0.9275, 0.5223], ["O", 0.5034, 0.039, 0.713], ["Al", 0.1369, 0.1869, 0.6952], ["Zr", 0.8799, 0.3927, 0.6958], ["O", 0.9821, 0.6534, 0.4521], ["O", 0.7922, 0.3884, 0.6323], ["O", 0.6504, 0.799, 0.8663], ["O", 0.7691, 0.2537, 0.4514], ["Zr", 0.2555, 0.328, 0.6171], ["O", 0.2489, 0.2537, 0.9763], ["Al", 0.5485, 0.3616, 0.9102], ["Al", 0.8443, 0.6934, 0.6785], ["O", 0.5396, 0.0651, 0.5332], ["Zr", 0.6042, 0.7578, 0.5958], ["O", 0.6377, 0.3017, 0.5454], ["Al", 0.5025, 0.8696, 0.7371], ["Al", 0.1982, 0.4528, 0.7449], ["O", 0.4964, 0.7675, 0.5371], ["Zr", 0.9119, 0.6033, 0.5311], ["O", 0.8519, 0.4422, 0.9763], ["O", 0.9745, 0.5864, 0.6605], ["O", 0.4225, 0.3894, 0.6579], ["O", 0.5728, 0.2008, 0.6461], ["O", 0.9262, 0.8113, 0.7129], ["O", 0.0487, 0.3088, 0.65], ["O", 0.5392, 0.5793, 0.6169], ["O", 0.5143, 0.2055, 0.4648], ["O", 0.0168, 0.4728, 0.7493], ["O", 0.0464, 0.3509, 0.4505], ["Zr", 0.7721, 0.8832, 0.8134], ["O", 0.496, 0.7672, 0.6894], ["O", 0.9237, 0.4292, 0.5555], ["O", 0.5043, 0.0557, 0.8573], ["O", 0.5009, 0.5088, 0.7268], ["O", 0.3594, 0.8381, 0.7723], ["O", 0.8438, 0.1588, 0.5921], ["O", 0.9692, 0.9359, 0.7872], ["O", 0.6646, 0.9783, 0.9643], ["Zr", 0.5029, 0.2858, 0.7161], ["O", 0.2287, 0.6053, 0.7156], ["O", 0.9384, 0.1075, 0.5111], ["O", 0.2403, 0.7397, 0.4496], ["O", 0.1124, 0.2597, 0.5707], ["O", 0.8011, 0.0191, 0.8632], ["O", 0.6275, 0.5126, 0.8998], ["O", 0.3492, 0.9542, 0.9763], ["O", 0.4449, 0.6639, 0.9765], ["O", 0.1322, 0.0203, 0.7213], ["O", 0.9506, 0.1455, 0.9766], ["Al", 0.4477, 0.4419, 0.8163], ["O", 0.255, 0.1346, 0.6507], ["Zr", 0.384, 0.6034, 0.6747], ["Zr", 0.593, 0.3671, 0.6092], ["Zr", 0.988, 0.6762, 0.7634], ["O", 0.1436, 0.7437, 0.8017], ["O", 0.2856, 0.9618, 0.553], ["O", 0.7228, 0.6546, 0.549], ["O", 0.252, 0.1051, 0.816], ["Al", 0.4633, 0.2293, 0.5206], ["Al", 0.4103, 0.1771, 0.83], ["O", 0.4366, 0.3299, 0.8651], ["O", 0.4188, 0.6316, 0.8452], ["O", 0.2296, 0.5282, 0.6197]]}, "definitions": "The barrier for holes is the channel's valence edge less the insulator's, and that for electrons is the insulator's conduction edge less the channel's. By our own rule, the glass's valence edge passes over one filled level for every 20 anions, which in oxides usually puts it 0.2 to 0.7 eV under the highest, and with nitrogen can put it further. Its conduction edge passes over up to as many empty levels that are spread over fewer than ten atoms.", "run_times": ["r²SCAN and HSE06 on the channel's crystal in our DFT code (8 atoms): 9 s on 16 vCPUs (AMD EPYC).", "melt, quench and vibrations of the glass with PET-MAD, 6 runs (110 atoms): 1,083 to 4,447 s each on 4 vCPUs (AMD EPYC, Intel Xeon).", "r²SCAN relaxation of the glass in our DFT code, 6 runs (110 atoms): 102 to 348 s each on 16 vCPUs (AMD EPYC, Intel Xeon).", "levels of the glass in our DFT code, once with HSE06 and twice with dielectric-dependent PBE0, 6 runs (110 atoms): 188 to 1,112 s each on 16 vCPUs (AMD EPYC, Intel Xeon).", "melt and quench of the insulator on the channel with PET-MAD, 10 runs (238 atoms): 722 to 1,669 s each on 16 vCPUs (AMD EPYC, Intel Xeon).", "r²SCAN relaxation of the stack in our DFT code, 10 runs (238 atoms): 78 to 240 s each on 16 vCPUs (AMD EPYC, Intel Xeon)."]}